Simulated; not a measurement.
{"film": "amorphous In–Ga–Zn oxide (In:Ga:Zn = 3:1:1)", "defect": "one H in an oxygen vacancy", "method": "Plane-wave PAW DFT in VASP 6.6.1, with the potentials In_d, Ga_d_GW, Zn, O and H, at 450 eV, in a periodic amorphous cell of about 72 metal atoms, made self-consistent at the one k-point (¼, ¼, ¼). Each run begins with a rough one in PBEsol, which in a charged cell gives a BRMIX warning, as it starts from neutral atoms. Every run is a single point at a structure that r²SCAN relaxed in our DFT code, in a cell that a learned potential had quenched. A defect's structure is a minimum from a search about one site. It needn't be the lowest there, nor its charge the stable one. The cell has one defect for about 100 O, and a uniform background cancels any charge. Its O are matched to the perfect film's by the least movement, which also names any vacant site, and a distance from the defect is from the nearest of that site and its H. r²SCAN and LAK are meta-GGAs, and HSE06 is a screened hybrid. A quadrupole coupling, as NMR sees it, is C_Q = eQV_zz/h, where V_zz is the largest principal value in size of the electric field gradient at the nucleus, with the atoms at rest and no spin. η is that tensor's asymmetry, from 0 to 1, and near 1 the sign of C_Q means little. Q is 2.85783 for ²H, −25.58 for ¹⁷O, 772 for ¹¹⁵In, 107 for ⁷¹Ga and 122 for ⁶⁷Zn, in mb (Pyykkö, Mol. Phys. 116, 1328, 2018), the last good to 8%. The cores are frozen, so their polarisation is left out. The atoms described are any H, any hydroxyl's O, the nearest metal to any H on metal and, where electrons are trapped, the nearby metal or pair of metals whose spheres gain most s electrons in r²SCAN. Beside an H, those must also match the metals that hold the electrons in our DFT code. If that leaves no O or no metal, the most changed one is added, which is that within 4 Å whose 1s level the defect moves most, up or down. In, Ga and Zn count as bonded to O within 2.65, 2.35 and 2.5 Å, and to H within 2.45, 2.2 and 2.25, and H to O within 1.3.", "film's_making": "The film is modelled by 8 cubic, periodic and stoichiometric cells of 168 atoms, with no surface and no hydrogen of their own. A learned potential cooled each from a melt, at 10 K/ps from 1,900 to 700 K, at no pressure. r²SCAN relaxed the cells to zero pressure, though a cube keeps a shear stress of about 1 GPa, and aged them: it put a vacancy (neutral, and +2) or a proton at each O, or a hydride beside each metal atom, relaxed, undid that and relaxed again, and kept any form that was over 0.04 eV lower with no O–O or metal–metal bond. A wider search can still find lower ones. A sputtered or ALD film isn't made so, and its structure may differ.", "known_errors": "Against PySCF's r²SCAN with all electrons in 11 small molecules, the gradients at In, Ga and Zn were on average 10 to 12% too small with the usual potentials, and 2 to 4% with semicore ones, which free the next s and p shells. With either they were about 4% too small at O, and 3% too large at H. In four cells of amorphous InGaZnO₄, semicore potentials raised In's by 10%, Ga's by 9% and Zn's by 4%. No value here is corrected for that. In five defects' cells with the usual potentials, a cutoff of 600 eV or four k-points moved an element's in r²SCAN by under 1% on average. No larger cell was tried, and no second code has repeated a film.", "lab_check": "Against seven measured couplings of Zn, Ga and O in crystalline oxides and hydroxides, r²SCAN's median miss was 20%, which misses our bar of 15%, LAK's 20% and HSE06's 18%. r²SCAN's were 20 to 26% too small at three Ga, 43% at the one Zn, and up to 17% too large at three O. With semicore potentials, which we tried afterwards, its median miss was 18%. We found none at In or H, or in a film.", "series": "Quadrupole couplings: single H atoms in oxygen vacancies in amorphous In–Ga–Zn oxide (In:Ga:Zn = 3:1:1)", "cell": {"name": "cell 6, site 152", "atoms_with_no_defect": "In42 Ga14 Zn14 O98", "side_Å": 13.04, "film's_density_g/cm³": 6.27}, "charge": "−1", "hydrogen_is": "H on metal", "metals_about_the_vacant_site_in_the_perfect_film": "In2Zn2", "atoms_within_4_Å_of_the_defect_or_described_below,_by_their_numbers_in_this_cell,_xyz_in_Å": "the vacant site: -0.30 0.01 -0.45; H 167: 0.00 0.00 0.00; Zn 68: -0.14 -1.68 0.20; Zn 65: -0.99 1.17 0.95; In 25: 1.01 1.46 -1.25; O 150: -0.48 0.82 -2.72; O 139: 0.60 2.37 0.79; In 34: -1.66 -1.13 -2.37; O 92: -2.04 -2.01 0.02; O 164: 2.93 0.75 -0.75; O 89: -1.83 0.41 2.49; O 136: -0.20 -2.36 2.03; O 91: -2.38 2.27 0.25; O 80: 1.26 0.04 2.92; O 133: 0.84 -3.07 -0.84; O 117: 1.73 -1.23 -3.05; O 126: -3.56 -0.12 -2.04; Zn 66: 0.48 -2.69 -2.78; Zn 67: -1.28 2.75 -2.72; O 124: 0.32 3.43 -1.82; Zn 56: -3.72 1.50 -0.85; In 9: 1.53 2.08 2.78; In 37: -0.57 -0.92 3.70", "about_this_form": ["In r²SCAN this form's highest filled level lies over the conduction edge or within 0.3 eV of it, so in a larger cell the band may take its electrons.", "Its H is bonded as at charge +1, and metals nearby trap the two further electrons. Except in Ga-rich films with no In, such forms nearly always lie over their site's form at +1 in HSE06, even with the Fermi level at the conduction edge."], "nuclei": [{"nucleus": "²H of atom 167", "is": "an H on metal", "neighbours_(and_how_many_O_each_metal_has)": "Zn at 1.70 Å (3 O), Zn at 1.81 Å (3 O), In at 2.17 Å (5 O); nearest O at 2.57 and 2.86 Å", "C_Q_MHz": {"r²SCAN": 0.046, "LAK": 0.047, "HSE06": 0.048}, "η": {"r²SCAN": 0.85, "LAK": 0.85, "HSE06": 0.86}}, {"nucleus": "¹⁷O of atom 150", "is": "the most changed O within 4 Å", "neighbours_(and_how_many_O_each_metal_has)": "Zn at 2.09 Å (4 O), In at 2.19 Å (5 O), In at 2.25 Å (5 O), In at 2.31 Å (4 O)", "from_the_defect_Å": 2.42, "in_the_perfect_film": "Zn at 2.06 Å (4 O), In at 2.12 Å (5 O), In at 2.19 Å (5 O), In at 2.37 Å (6 O)", "moved_from_there_Å": 0.35, "in_the_perfect_film_in_r²SCAN": {"C_Q_MHz": 2.68, "η": 0.33}, "C_Q_MHz": {"r²SCAN": -1.15, "LAK": -1.19, "HSE06": -1.35}, "η": {"r²SCAN": 0.72, "LAK": 0.67, "HSE06": 0.71}}, {"nucleus": "⁶⁷Zn of atom 68", "is": "the nearest metal to an H on metal", "neighbours": "O at 1.94, 1.95 and 1.99 Å; H at 1.70 Å; nearest metal In at 3.04 Å", "from_the_defect_Å": 1.7, "in_the_perfect_film": "O at 1.92, 1.94, 1.97 and 2.02 Å; nearest metal Zn at 2.93 Å", "moved_from_there_Å": 0.21, "in_the_perfect_film_in_r²SCAN": {"C_Q_MHz": -14.6, "η": 0.32}, "C_Q_MHz": {"r²SCAN": 5.9, "LAK": 6.1, "HSE06": 6.0}, "η": {"r²SCAN": 0.66, "LAK": 0.62, "HSE06": 0.66}}, {"nucleus": "¹¹⁵In of atom 34", "is": "a metal with a share of the trapped electrons", "neighbours": "O at 2.16, 2.18, 2.31 and 2.57 Å; nearest metal Zn at 2.68 Å", "from_the_defect_Å": 2.62, "in_the_perfect_film": "O at 2.09, 2.11, 2.12, 2.15 and 2.29 Å; nearest metal Zn at 2.97 Å", "moved_from_there_Å": 0.46, "s_electrons_gained_in_r²SCAN": 0.2, "in_the_perfect_film_in_r²SCAN": {"C_Q_MHz": 276, "η": 0.64}, "C_Q_MHz": {"r²SCAN": -275, "LAK": -292, "HSE06": -301}, "η": {"r²SCAN": 0.69, "LAK": 0.64, "HSE06": 0.64}}], "other_atoms_within_4_Å": {"columns": "the atom (and its neighbours), its distance from the defect in Å, C_Q in MHz in the perfect film in r²SCAN, the same here in r²SCAN, LAK and HSE06, and η here in r²SCAN", "rows": ["Zn 65 (3 O and 1 H, was 4 O) 1.81 15.8 28.3 28.6 28.4 0.34", "In 25 (5 O and 1 H, was 6 O) 2.10 192 -180 -179 -192 0.65", "O 139 (In3Zn) 2.57 1.76 2.07 1.90 2.24 0.49", "O 92 (In2Zn2, was InZn2) 2.71 4.58 4.77 4.37 4.95 0.48", "O 164 (In2Ga) 3.11 3.61 3.94 3.66 4.06 0.64", "O 89 (In3Zn) 3.12 -1.54 1.67 1.59 1.72 0.88", "O 136 (In3Zn) 3.12 -1.08 -0.95 -0.94 -0.91 0.74", "O 91 (GaZn2) 3.15 5.18 5.26 4.95 5.42 0.62", "O 80 (In2Ga) 3.18 4.80 4.88 4.41 5.14 0.57", "O 133 (InZn3) 3.29 -1.52 1.14 1.08 1.15 0.30", "O 117 (In2Zn) 3.52 4.28 4.56 4.07 4.83 0.47", "O 126 (In3Zn) 3.63 -1.88 1.46 1.40 1.50 0.54", "Zn 66 (3 O) 3.65 51.0 19.0 17.9 17.4 0.24", "Zn 67 (4 O) 3.69 -25.4 -28.5 -28.8 -29.5 0.19", "O 124 (In3Zn) 3.73 -1.39 -1.38 -1.23 -1.49 0.67", "Zn 56 (5 O, was 4 O) 3.76 22.7 17.3 17.6 -17.9 0.98", "In 9 (5 O) 3.80 114 117 116 125 0.62", "In 37 (6 O) 3.85 -104 127 125 135 0.79"]}, "run_times": ["r²SCAN ground state, with core levels and field gradients, in VASP, 2 runs (168 atoms): 881 to 889 s each on 16 vCPUs (AMD EPYC, Intel Xeon).", "LAK ground state, with core levels and field gradients, in VASP (168 atoms): 1,371 s on 16 vCPUs (AMD EPYC).", "HSE06 ground state, with core levels and field gradients, in VASP (168 atoms): 4,242 s on 16 vCPUs (AMD EPYC)."]}